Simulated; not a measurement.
{"property": "XPS core-level shifts at a defect", "host": "β-Si₃N₄", "formula": "Si3N4", "space_group": "P6_3/m", "defect": "Ge on a site of Si next to a vacancy of N", "symbol": "Ge_Si–v_N(+1)", "charge": 1, "series": ["Core-level shifts of Ge in β-Si₃N₄", "Core-level shifts of the host's atoms around a guest on a site of Si next to a vacancy of N in β-Si₃N₄"], "method": "Every value is calculated by DFT, and not measured, in the plane-wave PAW program VASP 6.6.1. The cell has 168 sites, on a lattice from r²SCAN in our DFT code, with one mean-value k-point, a cutoff of 410 eV, a finer grid for the density than usual and the PAW files Ge_d_GW, N and Si_GW. The start is the lowest state of this charge in an earlier search of many sites, shapes and spins, in r²SCAN and HSE06. Its relaxation is in the meta-GGA r²SCAN, as a closed shell. That state's bonds, charges and core levels are used to choose at most three atoms, within 5.5 Å of the defect. On that structure, r²SCAN, the screened hybrid HSE06 and the GGA PBEsol give each one's binding energy as the difference of two total energies (ΔSCF), without and with a whole core hole. Its electron leaves the cell, the valence electrons relax, and the atoms and the other core electrons are held. The hole has no spin, and there is no spin–orbit coupling. Such an energy holds a constant of the PAW file, so only its shift is given, from a reference in the same supercell. Our own code aligns each cell with the perfect one by its far atoms' core levels, and takes out the potential of a charged defect's images, as Kumagai and Oba's point charges (Phys. Rev. B 89, 195205) in the crystal's calculated static permittivity. Bader charges are from critic2, with the smooth valence density summed in the whole density's basins, so they can differ from all-electron ones. The warm-ups start from neutral atoms' density, which in a charged cell draws a harmless warning from VASP's mixer (BRMIX).", "definitions": "A positive shift is to a higher binding energy. It's that between two peaks of one sample, with one Fermi level, in the limit of few defects. A defect that moves the Fermi level also moves all the peaks together, which isn't counted. A charged defect's own potential is counted, with no screening by free carriers or by a nearby defect of the other sign. The initial-state part is from the Kohn–Sham core level in the ground state, and the screening part is the rest, which is negative where the electrons screen the hole better than at the reference. The final state is the one that an SCF with a closed shell reached, and there are no satellites, widths or intensities. Few atoms lie beside a dilute defect, so a shift doesn't show that its peak could be seen. A small v is a vacancy.", "lab_check": "This method missed its lab check, whose mark was a mean miss of 25%. On 36 shifts of a host's atom with one or two known bonds changed, r²SCAN's mean miss was 0.63 eV, or 56% of the measured shifts' mean size (59% in HSE06 and 52% in PBEsol). Of the 34 that were measured at 0.3 eV or more, it gave 33 the right sign and 1 almost no shift, but it gave the smaller shift of Si–H in silicon the wrong sign. All are lines of O, C, Si, Ge or As, so no metal's line was checked, and none was measured at a lone defect in a bulk crystal. They are of the same bond at a surface, at an interface or in a film, where its strain, screening and charge differ. Our shift was too large in 13 of the 14 where our defect was charged (mostly O–H), and too small in 15 of the 22 where it was neutral. On 6 shifts between two forms of a guest, mostly in heavily doped or implanted samples, r²SCAN's mean miss was 2.55 eV (89%), with every sign right. Most of that miss is from two shifts in SiO₂ between forms of opposite charge, which it made about 2.5 times too large.", "known_error": "In our tests in r²SCAN, a cell about twice as large moved 35 shifts at 16 charged defects by a mean 0.02 eV (1.5% of their mean size) and at most 0.08, and 12 shifts at 6 neutral ones by a mean 0.04 eV (6%) and at most 0.15, at a deep defect in silicon. A cutoff of 600 eV with harder PAW files for the light elements moved 20 shifts by a mean 0.01 eV (0.7%). Like atoms' core levels in the perfect cells differ by up to 0.04 eV, and mostly by under 0.01, so a shift of under 0.1 eV means little. Searching 61 defects again, with three times the random moves, found a lower state at 7 of their 183 stable charges (4%).", "notes": ["Any electrons in the empty site are counted in its neighbours' Bader charges, and can be shared out unevenly among like atoms, so only their sum is reliable.", "In our tests on a few gas molecules, the frozen core of this PAW file for Si made Si 2p shifts about 10% larger than all-electron ΔSCF's in PySCF with bonds to F or Cl, and about 20% with bonds to O."], "lines": [{"line": "Ge 2p", "atom": "Ge1", "which": "the defect's own Ge", "neighbours_in_r²SCAN": "3 N at 1.86 to 1.89 Å", "Bader_charge_in_r²SCAN_e": 1.45, "against": "the line of Ge_Si(0) in the same crystal", "shift_eV": {"r²SCAN": -0.13, "HSE06": -0.08, "PBEsol": -0.12}, "agreement_between_methods": "The three methods don't settle the sign, as at least one is within 0.1 eV of zero. They span 0.05 eV, or 45% of their mean size.", "parts_in_r²SCAN_eV": {"initial_state": 0.2, "screening": -0.33}, "alignment_and_images_included_in_r²SCAN_eV": 0.37, "reference_sites_in_r²SCAN": [{"neighbours": "4 N at 1.82 Å", "Bader_charge_e": 2.19}]}, {"line": "N 1s", "atom": "N5", "which": "the N whose bonds the defect changes most, or one of several such, which is on or near a site of its own, 1.9 Å from the nearest part of the defect", "neighbours_in_r²SCAN": "2 Si at 1.71 to 1.74 Å and 1 Ge at 1.89 Å", "Bader_charge_in_r²SCAN_e": -2.09, "against": "the line of N on the same kind of site in the perfect crystal", "shift_eV": {"r²SCAN": 0.08, "HSE06": 0.12, "PBEsol": 0.1}, "shift_from_the_mean_line_of_all_its_sites_eV": {"r²SCAN": 0.18, "HSE06": 0.22, "PBEsol": 0.2}, "agreement_between_methods": "The three methods don't settle the sign, as at least one is within 0.1 eV of zero. They span 0.04 eV.", "parts_in_r²SCAN_eV": {"initial_state": 0.45, "screening": -0.37}, "alignment_and_images_included_in_r²SCAN_eV": 0.35, "reference_sites_in_r²SCAN": [{"is_this_atom's": true, "share": 0.75, "neighbours": "3 Si at 1.73 to 1.74 Å", "Bader_charge_e": -2.33, "shift_from_the_mean_eV": 0.1}, {"share": 0.25, "neighbours": "3 Si at 1.73 Å", "Bader_charge_e": -2.33, "shift_from_the_mean_eV": -0.3}]}, {"line": "Si 2p", "atom": "Si2", "which": "the Si whose bonds the defect changes most, or one of several such, which is on or near a site of its own, 1.7 Å from the nearest part of the defect", "neighbours_in_r²SCAN": "3 N at 1.72 to 1.75 Å", "Bader_charge_in_r²SCAN_e": 2.51, "against": "the line of Si in the perfect crystal", "shift_eV": {"r²SCAN": 0.21, "HSE06": 0.29, "PBEsol": 0.25}, "agreement_between_methods": "The three methods agree on the sign. They span 0.08 eV, or 32% of their mean size.", "parts_in_r²SCAN_eV": {"initial_state": 0.78, "screening": -0.57}, "alignment_and_images_included_in_r²SCAN_eV": 0.35, "reference_sites_in_r²SCAN": [{"neighbours": "4 N at 1.73 to 1.74 Å", "Bader_charge_e": 3.11}]}], "structure_in_r²SCAN": {"shape": "One Ge lies on a 4-fold site of Si, with 3 N at 1.86 to 1.89 Å. A 3-fold site of N is empty, 1.49 Å from the Ge. Of the host's other atoms, these have drawn together: Si–Si from 3.00 to 2.51 Å and N–Si from 3.11 to 1.94 Å. The empty site of N is of kind 1 of 2, which has 3 Si at 1.73 to 1.74 Å in the perfect crystal.", "largest_force_eV_per_Å": 0.03, "triplet_above_the_closed_shell_at_this_structure_and_k_point_eV": 3.36, "nearest_and_most_shifted_atoms": {"columns": "atom, x, y and z (Å from the defect's middle), Bader charge (e), and initial-state shift (eV; Ge 2p, N 1s and Si 2p) from its own site in the perfect crystal, or for one of the defect's own atoms from its reference", "rows": ["Ge1 -0.015 0.434 -0.604 +1.45 +0.20", "Si2 -0.007 0.561 1.997 +2.51 +0.78", "N3 1.439 1.574 -0.816 -2.12 +0.26", "N4 -1.454 1.591 -0.833 -2.10 +0.27", "N5 0.037 -0.482 -2.262 -2.09 +0.45", "Si6 0.222 -3.053 0.603 +3.07 +1.04", "N7 1.411 1.542 2.041 -2.32 +0.55", "N8 0.031 -0.438 3.437 -2.31 +0.66", "N9 -1.405 1.567 2.052 -2.31 +0.57", "N10 1.049 -2.679 2.043 -2.33 +0.80", "N11 1.047 -2.692 -0.838 -2.33 +0.77", "N12 -1.451 -2.906 0.607 -2.34 +0.91", "Si13 -3.007 0.884 -0.848 +3.11 +0.23", "Si14 2.235 2.074 0.608 +3.12 +0.15", "N15 -2.764 -0.847 -0.838 -2.33 +0.52", "Si16 -1.194 3.281 -0.846 +3.11 +0.20", "Si17 -1.753 -4.609 0.608 +3.09 +0.90", "N18 0.047 -4.985 0.606 -2.36 +2.06"]}, "references": {"Ge_Si(0)": "One Ge lies on a 4-fold site of Si, with 4 N at 1.82 Å."}, "primitive_cell_Å": ["0.0000 0.0000 -2.9061", "3.8027 -6.5865 0.0000", "-7.6055 0.0000 0.0000"], "supercell_matrix": [[0, 2, 1], [0, 1, -1], [-4, -1, 0]], "nearest_image_Å": 13.2}, "run_times": ["r²SCAN relaxation in VASP, with core levels and a triplet's single point, 2 runs (167 to 168 atoms): 635 to 679 s each on 16 vCPUs (AMD EPYC, Intel Xeon).", "r²SCAN relaxation of the perfect cell in VASP, with core levels (168 atoms): 312 s on 16 vCPUs (AMD EPYC).", "r²SCAN single point in VASP, and its Bader charges in critic2, 3 runs (167 to 168 atoms): 307 to 428 s each on 16 vCPUs (AMD EPYC).", "r²SCAN single points without a core hole and with each, in VASP, from a semilocal warm-up, 4 runs (167 to 168 atoms): 261 to 1,864 s each on 16 vCPUs (AMD EPYC, Intel Xeon).", "HSE06 single point without a core hole, in VASP, from a semilocal warm-up, 3 runs (167 to 168 atoms): 697 to 1,007 s each on 16 vCPUs (AMD EPYC, Intel Xeon).", "HSE06 single point with a core hole, in VASP, from a semilocal warm-up, 7 runs (167 to 168 atoms): 630 to 1,297 s each on 16 vCPUs (AMD EPYC, Intel Xeon).", "PBEsol single points without a core hole and with each, in VASP, from a semilocal warm-up, 4 runs (167 to 168 atoms): 326 to 561 s each on 16 vCPUs (AMD EPYC).", "PBEsol single point without a core hole, in VASP, from a semilocal warm-up (168 atoms): 283 s on 16 vCPUs (AMD EPYC)."]}